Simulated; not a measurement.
{"formula": "BiAsO4", "space_group": "Pmn2_1", "property": "effective masses", "method": {"name": "r²SCAN without spin–orbit coupling or phonons, as the bare bands' conductivity masses, averaged over each edge's carriers at 300 K", "program": "The DFT code and BoltzTraP2 26.3.1", "known_error": "Without spin–orbit coupling, masses in compounds of Tl, Pb, Bi, Po or At can be far off, and in our tests on two lead chalcogenides were about four times the measured ones or more."}, "notes": ["A carrier's mass is the harmonic mean over directions.", "The distance to the next band is the least at one k-point, among the states within 0.1 eV of the edge.", "Spin–orbit coupling on its heavy atoms can change the masses markedly.", "Coordinates of k are in the reciprocal axes of the conventional cell.", "The remaining notes are on the crystal's structure and ground state.", "With spin–orbit coupling a gap in r²SCAN is usually too narrow, so it needn't be nearer the real one than the gap without."], "structure": {"cell": {"a": 7.094, "b": 5.035, "c": 4.904}, "sites": [["Bi", "2a", 0, 0.1026, 0], ["As", "2a", 0, 0.6634, 0.4612], ["O", "2a", 0, 0.3377, 0.4009], ["O", "2a", 0, 0.6912, 0.8032], ["O", "4b", 0.1818, 0.8339, 0.3124]], "relaxed_in": "r²SCAN", "starting_structure": "a calculated one from the Alexandria database"}, "values": {"electron_mass_mₑ": 0.89, "electron_masses_by_direction_mₑ": {"along b": 0.61, "along c": 0.85, "along a": 1.8}, "electron_density_of_states_mass_mₑ": 1.6, "effective_density_of_conduction_states_at_300_K_per_cm3": 5.1e+19, "conduction_bottom_at": "near k = (0.29, 0.5, 0)", "distance_to_the_next_conduction_band_eV": 0.22, "hole_mass_mₑ": 0.89, "hole_masses_by_direction_mₑ": {"along b": 0.71, "along a": 0.72, "along c": 1.8}, "hole_density_of_states_mass_mₑ": 1.7, "effective_density_of_valence_states_at_300_K_per_cm3": 5.7e+19, "valence_top_at": "near k = (0.37, 0.5, 0)", "distance_to_the_next_valence_band_eV": 0.0}, "ground_state": {"method": "r²SCAN", "program": "dft", "energy_above_hull_meV_per_atom": 37, "magnetic_order": "none"}, "notes_on_the_results": {"notes": ["The remaining notes are on the crystal's structure and ground state.", "The crystal lies 37 meV per atom above another structure of this formula, a measured one (COD 9011234) in space group P2_1/c.", "Without spin–orbit coupling, a wide gap in r²SCAN of an oxide of Bi is typically within about 10% of the measured edge of absorption."]}, "run_times": {"this_property": ["r²SCAN single point with band energies, 2 runs (12 atoms, 72 k-points): 8 s (bands at 1 k-point) and 11 s (bands at 64 k-points) on 4 vCPUs.", "r²SCAN single point with band energies, 5 runs (12 atoms, 72 k-points): from 8 s (bands at 187 k-points) to 34 s (bands at 320 k-points) on 16 vCPUs, summing to 80 s.", "BoltzTraP2, band interpolation and Boltzmann transport (12 atoms, 4 bands, 720 irreducible k-points): 27 s on 4 vCPUs (Intel Xeon).", "Together these used 24 vCPU-minutes."]}}